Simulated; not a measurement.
{"molecule": "GeHFCl2", "what": "The cross section and rate for the ionisation of dichlorofluorogermane by electrons, with its polarisability, in the gas", "formula": "HCl2FGe", "about": "Each species is calculated as one molecule in vacuum, in its lowest form found. Molecules are chosen to fill series, and some have never been made.", "series": ["The ions of MHFCl2, in the gas", "The ions of GeHFClₙ, in the gas"], "method": {"structure": "The lowest form found of the neutral, a singlet, from starts that the learned potential OrbMol-v2 proposed. It was relaxed in ωB97X-D3(BJ), in PySCF.", "cross_section": "The binary-encounter-Bethe (BEB) model of Kim and Rudd (Phys. Rev. A 50, 3954), a formula with no fitted constant, on the binding and kinetic energies of Hartree–Fock orbitals from PySCF 2.15.1. Those are in def2-TZVP. The level with the largest share (94%) of the orbital that ωB97X-D3(BJ)'s ion lacks is moved to ωB97M-V's vertical ionisation energy, as is any that lies above that, and the others keep Hartree–Fock's energies, which are often too deep. The rates depend strongly on those levels, so they're rougher than the peak. It's the total over all the ions that a collision gives, but leaves out excitation followed by autoionisation. Orbitals of like energies are listed together. Atoms beyond Ne have that basis uncontracted, and SBKJC core potentials, after Huo and Kim (Chem. Phys. Lett. 319, 576). Ionisation from those cores is left out.", "on_G₀W₀'s_levels": "The same sum, on ωB97X-D3(BJ)'s orbitals in that basis, with their binding energies from PySCF's G₀W₀ (density-fitted, by analytic continuation), and with no level moved. Each estimates a band of the photoelectron spectrum, without spin–orbit coupling, though beyond about 20 eV a real band often breaks up into satellites. Levels that DFT puts deeper than 40 eV only keep DFT's energies, and are marked so. A level's make-up is Löwdin's, in the free atoms' orbitals.", "dipole_and_polarisability": "ωB97M-V without its VV10 term, in PySCF, with all electrons in x2c-TZVPPall and diffuse functions. The polarisability is the electronic part alone, from the dipole in small static fields."}, "checks_against_measurements": ["On 13 measured peak cross sections of main-group molecules (etchants, CO2 and halides of Si, Ga, Ge and Sn), BEB on Hartree–Fock's levels is off by a mean of 1.54 Å² (20.6%), and it misses the limits that were set beforehand (20% in values, 50% in their differences, and 85% of those with the right sign). Its mean signed error is -9.8%, and its largest is 3.71 Å². Its differences between related molecules are 38% off, and 10 of the 11 that are clearly not zero have the right sign. On those 13, BEB on G₀W₀'s levels is off by 22.7%, and misses the limits too. On 7 more (alcohols, oxides of nitrogen and C2H2), which are too few to judge, the two are off by 12.5% and 20.6%, or 16.1% and 19.5% with a rough value for SiMe4.", "The rates, and the cross sections away from the peak, aren't checked.", "On 240 measured photoelectron bands up to 20 eV, of 50 small closed-shell molecules with no metal (matched in order), G₀W₀ is off by a mean of 0.24 eV (1.6%) and at most 1.0 eV, which passes the limit of 3% that was set beforehand. On 58 measured first bands of closed shells, many with heavy atoms, G₀W₀ is off by a mean of 0.15 eV (1.3%) and at most 0.5 eV, which passes the limit of 3% that was set beforehand. Radicals' aren't checked.", "On 16 measured polarisabilities (of hydrides, halides, three metallocenes and OsO4), ωB97M-V is off by a mean of 0.31 Å³ (3.6%), which passes the limit of 6% that was set beforehand, as do its trends. It had no case like this one, so this counts as unchecked."], "vertical_ionisation_energy_eV": {"ωB97M-V": 12.14, "PBE0-D3(BJ)": 11.83, "r²SCAN-D4": 11.64, "B2GP-PLYP-D3(BJ)": 12.07, "CCSD(T)": 12.22}, "Hartree–Fock_orbitals_[binding_eV,kinetic_eV,electrons]": [[13.0, 24.4, 2, "moved to the ionisation energy"], [13.2, 23.6, 4], [13.7, 24.7, 2], [15.0, 26.9, 4], [17.5, 51.4, 2], [18.0, 74.0, 4], [21.2, 38.5, 2], [30.1, 14.7, 2], [30.8, 13.7, 2], [42.8, 102.9, 2], [715.3, 1013.4, 2]], "BEB_cross_section_Å²": {"15 eV": 0.647, "20 eV": 2.78, "30 eV": 6.04, "50 eV": 8.88, "70 eV": 9.58, "100 eV": 9.43, "200 eV": 7.58, "500 eV": 4.49, "1000 eV": 2.73}, "its_peak": {"eV": 78, "Å²": 9.62}, "BEB_rate_coefficient_for_Maxwellian_electrons_m³_per_s": {"kT = 2 eV": {"value": 9e-17, "with_the_methods'_highest_and_lowest_ionisation_energies": [8.8e-17, 1e-16]}, "kT = 3 eV": {"value": 1.1e-15, "with_the_methods'_highest_and_lowest_ionisation_energies": [1.1e-15, 1.2e-15]}, "kT = 5 eV": {"value": 9.3e-15, "with_the_methods'_highest_and_lowest_ionisation_energies": [9.3e-15, 9.8e-15]}, "kT = 10 eV": {"value": 5.8e-14, "with_the_methods'_highest_and_lowest_ionisation_energies": [5.8e-14, 6e-14]}}, "on_G₀W₀'s_levels": {"G₀W₀_levels_[binding_eV,kinetic_eV,electrons,make-up]": [[12.5, 24.5, 4, "90% Cl 3p"], [12.6, 25.3, 2, "97% Cl 3p"], [13.0, 27.1, 2, "90% Cl 3p"], [14.1, 43.5, 2, "61% Cl 3p, 31% F 2p"], [14.2, 46.4, 2, "40% F 2p, 35% Cl 3p"], [15.9, 56.9, 4, "59% F 2p, 24% Cl 3p"], [16.2, 56.8, 2, "60% F 2p"], [19.5, 29.7, 2, "31% Ge 4s, 21% F 2p"], [25.5, 14.9, 2, "87% Cl 3s"], [26.2, 14.0, 2, "78% Cl 3s"], [36.7, 102.8, 2, "88% F 2s"], [673.6, 1012.9, 2, "100% F 1s", "DFT's"]], "BEB_cross_section_Å²": {"15 eV": 0.894, "20 eV": 3.28, "30 eV": 6.83, "50 eV": 9.87, "70 eV": 10.6, "100 eV": 10.4, "200 eV": 8.31, "500 eV": 4.9, "1000 eV": 2.98}, "its_peak": {"eV": 76, "Å²": 10.6}, "BEB_rate_coefficient_for_Maxwellian_electrons_m³_per_s": {"kT = 2 eV": 1.1e-16, "kT = 3 eV": 1.3e-15, "kT = 5 eV": 1.1e-14, "kT = 10 eV": 6.6e-14}, "agreement": "Its first level, at 12.37 eV, is 2% above ωB97M-V's vertical ionisation energy without its spin–orbit shift. Its peak is 10% above that on Hartree–Fock's levels, and its rate at kT = 3 eV is 22% above theirs."}, "in_ωB97M-V": {"dipole_moment_D": 1.9, "mean_polarisability_Å³": 8.47}, "atoms_in_ωB97X-D3(BJ)_Å": "Ge 0.000 0.000 0.000; H -0.263 -1.061 -1.053; F -1.491 0.739 0.445; Cl 0.829 -0.811 1.766; Cl 1.251 1.546 -0.714", "run_times": ["ωB97X-D3(BJ) relaxations of a neutral species, with its vibrations, and its single points in four functionals and with spin–orbit coupling, and its ions at that structure, its Hartree–Fock orbitals and its dipole in small fields, in PySCF (5 atoms): 245 s on 4 vCPUs (AMD EPYC).", "ωB97X-D3(BJ) single points of a neutral and its cation, with the neutral's Hartree–Fock orbitals and G0W0 levels, in PySCF (5 atoms): 67 s on 4 vCPUs (Intel Xeon)."]}